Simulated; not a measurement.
{"formula": "LuTiF6", "space_group": "Immm", "property": "relaxed structure and formation energy", "method": {"name": "r²SCAN+U (U = 1.4 eV on Ti)", "program": "dft", "known_error": "On oxides and halides with a U in our tests, it missed measured formation enthalpies by 0.03 eV per atom and volumes by 1% on average. Its competing phases and elements may have used any of our builds. Put on one zero, their energies agreed within 0.13 meV per atom in nine of ten, but about one magnetic run in fifty ended in another state."}, "notes": ["A learned potential took the relaxation's first steps, and DFT finished it. No distortion of lower symmetry was looked for, except any that an order of spins or orbitals brings, so the crystal may be unstable against one.", "The hull is built from a list of measured and predicted phases of these elements, in the same method. Most of those were relaxed by a learned potential and then loosely by DFT, which in a few left the potential's cell as it was.", "The energies of the metals with a U, and of O₂, F₂ and Cl₂, each have a shift that is fitted to measured formation enthalpies.", "In our tests on fluorides of Cr and Co, the method favoured the metal's higher valence by about 0.2 eV per metal atom, which bears on the energy above the hull.", "A label such as F1 counts that element's sites, in the structure's order.", "The formation energy is relative to hcp Lu (ferromagnetic in r²SCAN, unlike the real metal; the moments lower that metal by about 25 meV per Lu atom), Ti's fitted energy and F₂'s fitted energy.", "Our list of phases has no other structure of this formula, so none was compared.", "In our tests on five chlorides and bromides, the gap in r²SCAN with a U was up to 1.5 eV too narrow. We have tested no fluoride, whose gap may be several eV too narrow.", "r²SCAN+U can choose the wrong magnetic order, or give one to a crystal that really has none.", "A U can give moments to a compound with one d electron that really has none, as it does the metal SrVO₃, and VO₂, whose ions really pair.", "With a U, an order of the d orbitals can distort a crystal far more than it really does."], "caution": "Some of these results are doubtful; see the notes after them.", "structure": {"cell": {"a": 5.725, "b": 5.872, "c": 8.235}, "sites": [["Lu", "2a", 0, 0, 0], ["Ti", "2c", 0.5, 0.5, 0], ["F", "4i", 0, 0, 0.2574], ["F", "8n", 0.2632, 0.2575, 0]], "relaxed_in": "r²SCAN+U (U = 1.4 eV on Ti)", "before_relaxation": {"source": "a calculated one, made by putting other elements into a structure from the Materials Project or the Crystallography Open Database and relaxing it with the learned potential PET-OMat", "space_group": "Fm-3m", "cell": {"a": 8.214}, "sites": [["Lu", "4a", 0, 0, 0], ["Ti", "4b", 0.5, 0.5, 0.5], ["F", "24e", 0.2583, 0, 0]]}}, "values": {"formation_energy_eV_per_atom": -4.003, "energy_above_hull_meV_per_atom": 42, "band_gap_eV": 1.84, "gap_is_direct": false, "least_direct_gap_eV": 1.86, "density_g_per_cm3": 4.04, "volume_Å3_per_atom": 17.3, "magnetic_order": "ferromagnetic", "kind_of_order_is_decided_in_this_method": false, "net_moment_μB_per_formula_unit": 1.0, "dimensions_of_bonding": 3, "is_polar": false, "nearest_neighbours_Å": {"Ti–F": 1.97, "Lu–F": 2.12}, "neighbours": {"Lu": "6 F (2 at 2.12 and 4 at 2.13 Å) [LuF₆ octahedron]", "Ti": "6 F (4 at 1.97 and 2 at 2.00 Å) [TiF₆ octahedron]", "F1": "1 Ti at 2.00 Å and 1 Lu at 2.12 Å", "F2": "1 Ti at 1.97 Å and 1 Lu at 2.13 Å"}, "lowest_mixture_of_other_formulas": [{"formula": "LuF3", "space_group": "Pnma", "share_of_atoms": 0.5, "formation_energy_eV_per_atom": -4.408, "structure_is_by_analogy": true}, {"formula": "TiF3", "space_group": "C2/c", "share_of_atoms": 0.5, "formation_energy_eV_per_atom": -3.682, "structure_is_from": "the Materials Project"}], "energy_above_that_mixture_meV_per_atom": 42}, "notes_on_the_results": {"notes": ["Another state ties with parallel spins, which are shown by convention.", "The lowest orders that were compared lie within 1 meV per magnetic atom of each other, so in this method the crystal would order only below about 10 K, if at all, unless other pairs of spins couple more strongly.", "The crystal's relaxation began in space group Fm-3m with 8 atoms in the primitive cell, and didn't keep that symmetry.", "Through its 6 F, Lu shares corners with 6 Ti. Through its 6 F, Ti shares corners with 6 Lu.", "The magnetic order is undecided, since the lowest states are too close to rank with confidence.", "The gap depends on the order: in r²SCAN+U and on the same k-points, another state, with opposed spins and no net moment, has a gap that is 0.06 eV wider.", "Occupations of the d shells' natural orbitals, out of 1 for each spin, with U = 1.4 eV on Ti: Ti, majority 0.98, 0.18, 0.17, 0.09 × 2 and minority 0.17, 0.16, 0.08 × 2, 0.06.", "The electrons with a U may settle in several states, and this is the lowest that a search found in this cell. The orbitals with a U have less symmetry than the starting structure, and the atoms were free to follow.", "The band gap is indirect, from the zone-boundary point k = (0, 0, 1) to Γ. Both edges of the gap belong to the majority spin. The least direct gap within one spin lies at the zone-boundary point k = (0, 0, 1). Here k is in the reciprocal axes of the conventional cell."]}, "run_times": {"relaxation_and_ground_state": ["r²SCAN+U single point (8 atoms, 4×4×4 k-mesh, spin-polarised): 14 s on 4 vCPUs (Intel Xeon).", "r²SCAN+U search for the lowest filling of the orbitals, 3 runs (8 atoms, 16 k-points, spin-polarised, light settings): 8 to 65 s each on 4 vCPUs (Intel Xeon), summing to 2.2 min.", "r²SCAN+U single point, 14 runs: from 6 s (8 atoms, 4×4×4 k-mesh, spin-polarised) to 16 s (16 atoms, 32 k-points, spin-polarised, light settings) on 4 vCPUs (Intel Xeon), summing to 2.6 min.", "r²SCAN+U relaxation, 3 runs (8 atoms, 4×4×4 k-mesh, spin-polarised): from 24 s to 27 s (both of those: 5 steps) on 4 vCPUs (Intel Xeon), summing to 75 s.", "r²SCAN+U relaxation, 2 runs (spin-polarised, 2 steps): 5 s (8 atoms, 300 k-points) and 11 s (16 atoms, 150 k-points) on 16 vCPUs (AMD EPYC).", "r²SCAN+U single point with band energies (8 atoms, 300 k-points, bands at 92 k-points, spin-polarised): 11 s on 16 vCPUs (Intel Xeon).", "r²SCAN+U single point with band energies, 2 runs (8 atoms, 300 k-points, spin-polarised): 24 s (bands at 8 k-points) and 33 s (bands at 23 k-points) on 4 vCPUs (Intel Xeon).", "Together these used 37 vCPU-minutes."]}}